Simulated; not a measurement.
{"formula": "MgS", "space_group": "Fm-3m", "property": "relaxed structure and ground state", "method": {"name": "vdW-DF2", "program": "VASP 6.6.1", "in_general": "The crystal is relaxed with density functional theory in VASP, a plane-wave PAW code, using vdW-DF2, a nonlocal van der Waals functional, with spin. DFT starts from a learned potential's guess (PET-MAD or PET-OMat) where that lies near the starting structure, and from the starting structure too where the guess goes far. A few collinear magnetic orders are tried wherever a moment survives, and the relaxation keeps the starting symmetry unless such an order lowers it. All this is at 0 K, for perfectly ordered crystals, without zero-point energy, spin–orbit coupling or a Hubbard U. VASP gives the energies, forces and stresses, and our own optimiser moves the atoms and the cell, with the stress corrected for the finite cutoff."}, "structure": {"cell": {"a": 5.301}, "sites": [["Mg", "4a", 0, 0, 0], ["S", "4b", 0.5, 0.5, 0.5]], "relaxed_in": "vdW-DF2", "starting_structure": "a measured one from the Crystallography Open Database", "before_relaxation": {"space_group": "Fm-3m", "cell": {"a": 5.203}, "sites": [["Mg", "4a", 0, 0, 0], ["S", "4b", 0.5, 0.5, 0.5]]}}, "values": {"volume_Å3_per_atom": 18.62, "density_g_per_cm3": 2.51, "formation_energy_eV_per_atom": -1.628, "band_gap_eV": 2.69, "least_direct_gap_eV": 3.47, "magnetic_order": "none"}, "measured": ["Measured at an unlisted temperature: a = 5.203 Å (Wyckoff, Crystal Structures, volume 1, 1963; COD 9008672). The relaxed volume is 5.8% larger."], "notes_on_the_results": {"notes": ["Relaxed MgS: space group Fm-3m, 2 atoms in the primitive cell, 18.62 Å³ per atom, 2.51 g/cm³", "Neighbours: Mg has 6 S at 2.65 Å [MgS₆ octahedron]. S has 6 Mg at 2.65 Å. The shortest Mg–Mg distance is 3.75 Å.", "Formation energy: −1.628 eV per atom, from hcp Mg (space group P6_3/mmc) and orthorhombic S₈ (space group Fddd).", "Magnetism: no moments survive from a start with parallel spins.", "Band gap (vdW-DF2): 2.69 eV, indirect, from Γ to X. The least direct gap is 3.47 eV, at Γ."]}, "run_times": {"this_calculation": ["VASP, vdW-DF2 single point, 2 runs (2 atoms): 8 s (5×5×5 k-mesh, spin-polarised, light settings) and 10 s (8×8×8 k-mesh) on 16 vCPUs.", "The learned potential PET-OMat, finite-difference Hessian to precondition DFT's relaxation (2 atoms): 13 s on 4 vCPUs (AMD EPYC).", "VASP, vdW-DF2 relaxation (2 atoms, 5×5×5 k-mesh, 3 steps): 19 s on 16 vCPUs (Intel Xeon).", "VASP, vdW-DF2 single point with band energies (2 atoms, 6×6×6 k-mesh, bands at 125 k-points): 27 s on 16 vCPUs (AMD EPYC).", "Together these used 18 vCPU-minutes."]}}